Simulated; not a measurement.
{"formula": "Y3Ag3SnSe8", "space_group": "R-3m", "property": "relaxed structure and formation energy", "method": {"name": "r²SCAN+rVV10", "program": "dft"}, "notes": ["A learned potential took the relaxation's first steps, and DFT finished it. No distortion of lower symmetry was looked for, except any that an order of spins or orbitals brings, so the crystal may be unstable against one.", "The values with spin–orbit coupling rest on a further run, with no atom moved. All the others leave it out.", "The hull is built from a list of measured and predicted phases of these elements, in the same method. Most of those were relaxed by a learned potential and then loosely by DFT, which in a few left the potential's cell as it was.", "In our tests the cohesive energies of 22 transition metals missed by 0.4 eV per atom on average, and a compound carries its elements' errors in proportion.", "A label such as Se1 counts that element's sites, in the structure's order.", "The formation energy is relative to fcc Ag, hcp Y (ferromagnetic in r²SCAN+rVV10, unlike the real metal; the moments lower that metal by about 40 meV per Y atom), grey Sn and trigonal Se.", "Our list of phases has no other structure of this formula, so none was compared.", "r²SCAN+rVV10 puts Cu's and Ag's filled d levels too high, so such a compound's gap is typically 0.6 to 1.1 eV too narrow, and can close."], "caution": "Some of these results are doubtful; see the notes after them.", "structure": {"cell": {"a": 8.157, "c": 19.502}, "sites": [["Ag", "9d", 0.5, 0, 0.5], ["Y", "9e", 0.5, 0, 0], ["Sn", "3a", 0, 0, 0], ["Se", "6c", 0, 0, 0.2526], ["Se", "18h", 0.1586, 0.8414, 0.0807]], "relaxed_in": "r²SCAN+rVV10", "before_relaxation": {"source": "a calculated one from the Alexandria database", "space_group": "R-3m", "cell": {"a": 8.238, "c": 19.801}, "sites": [["Ag", "9d", 0.5, 0, 0.5], ["Y", "9e", 0.5, 0, 0], ["Sn", "3a", 0, 0, 0], ["Se", "6c", 0, 0, 0.2532], ["Se", "18h", 0.159, 0.841, 0.0803]]}}, "values": {"formation_energy_eV_per_atom": -1.181, "energy_above_hull_meV_per_atom": 52, "cohesive_energy_eV_per_atom": 4.36, "band_gap_eV": 0.0, "states_at_fermi_level_per_eV_per_atom": 0.05, "unenhanced_sommerfeld_coefficient_mJ_per_K2_per_mol_of_atoms": 0.11, "density_g_per_cm3": 5.94, "volume_Å3_per_atom": 24.97, "magnetic_order": "none", "formation_energy_with_spin_orbit_eV_per_atom": -1.178, "band_gap_with_spin_orbit_eV": 0.0, "states_at_fermi_level_with_spin_orbit_per_eV_per_atom": 0.05, "dimensions_of_bonding": 3, "is_polar": false, "nearest_neighbours_Å": {"Sn–Se": 2.74, "Y–Se": 2.83, "Ag–Se": 2.85}, "neighbours": {"Ag": "6 Se (4 at 2.85 and 2 at 2.89 Å) [AgSe₆ octahedron, angles 86 to 94°]", "Y": "6 Se (2 at 2.83 and 4 at 2.88 Å) [YSe₆ octahedron, angles 84 to 96°]", "Sn": "6 Se at 2.74 Å [SnSe₆ octahedron]", "Se1": "3 Y at 2.83 Å and 3 Ag at 2.89 Å", "Se2": "1 Sn at 2.74 Å, 2 Ag at 2.85 Å and 2 Y at 2.88 Å"}, "lowest_mixture_of_other_formulas": [{"formula": "YAgSe2", "space_group": "P-42_1m", "share_of_atoms": 0.8, "formation_energy_eV_per_atom": -1.43, "structure_is_by_analogy": true}, {"formula": "SnSe2", "space_group": "P-3m1", "share_of_atoms": 0.2, "formation_energy_eV_per_atom": -0.443, "structure_is_from": "the Materials Project"}], "energy_above_that_mixture_meV_per_atom": 52}, "notes_on_the_results": {"notes": ["The states at the Fermi level are averaged over about 0.1 eV. Its bands overlap so little that this average may be what gives it most of them, so they and the Sommerfeld coefficient are only rough.", "Through its 6 Se, Ag shares edges with 4 Ag, 4 Y and 2 Sn, and corners with 6 Y. Through its 6 Se, Y shares edges with 4 Ag, 4 Y and 2 Sn, and corners with 6 Ag. Through its 6 Se, Sn shares edges with 6 Ag and 6 Y.", "No lower state came from starting with parallel spins.", "It has no gap, as the valence and conduction bands overlap, by at least 0.06 eV.", "With spin–orbit coupling it has no gap, as the valence and conduction bands overlap by at least 0.07 eV. Without it there is none, as they overlap by at least 0.06 eV. The two overlaps come from different k-points, so a change in them needn't all be the coupling's."], "on_the_method": {"known_error": "On compounds with a large volume per atom in our tests, it missed measured formation enthalpies by 0.06 eV per atom and volumes by 1.7% on average. Its competing phases and elements may have used any of our builds. Put on one zero, their energies agreed within 0.13 meV per atom in nine of ten, but about one magnetic run in fifty ended in another state."}}, "run_times": {"relaxation_and_ground_state": ["The learned potential PET-MAD, first guess at the structure, which DFT may not use (15 atoms): 10 s on 4 vCPUs (AMD EPYC).", "r²SCAN+rVV10 single point, 2 runs (15 atoms): 13 s (108 k-points, light settings) and 19 s (3×3×3 k-mesh, spin-polarised) on 4 vCPUs (AMD EPYC).", "r²SCAN+rVV10 single point, 3 runs (15 atoms): from 9 s (108 k-points, spin-polarised, light settings) to 11 s (6×6×6 k-mesh) on 16 vCPUs (AMD EPYC), summing to 29 s.", "r²SCAN+rVV10 relaxation (15 atoms, 5×5×5 k-mesh, 5 steps): 13 s on 16 vCPUs (AMD EPYC).", "r²SCAN+rVV10 single point with band energies, 3 runs (15 atoms, 5×5×5 k-mesh): from 14 s (bands at 65 k-points) to 25 s (bands at 247 k-points) on 16 vCPUs (AMD EPYC), summing to 54 s.", "r²SCAN+rVV10 single point with density of states (15 atoms, 4×4×4 k-mesh, 8×8×8 k-mesh for the density of states): 16 s on 16 vCPUs (AMD EPYC).", "r²SCAN+rVV10+SOC single point with density of states (15 atoms, 4×4×4 k-mesh, 8×8×8 k-mesh for the density of states): 41 s on 16 vCPUs (AMD EPYC).", "r²SCAN+rVV10+SOC single point with band energies (15 atoms, 4×4×4 k-mesh, bands at 9 k-points): 23 s on 16 vCPUs (AMD EPYC).", "Together these used 50 vCPU-minutes."]}}